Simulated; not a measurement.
{"formula": "LiGeSbF6", "space_group": "P3", "property": "Mössbauer parameters", "of": {"nucleus": "121Sb"}, "method": {"name": "r²SCAN+rVV10", "program": "dft", "known_error": "In our tests its isomer shifts missed 16 measured ones by 0.5 mm/s on average, and its quadrupole couplings missed 83 measured ones of various elements, three of them Sb's, by 10% in the median."}, "notes": ["The parameters are for atoms at rest. Velocities are for the γ ray of 37.13 keV. The coupling is eQVzz, for the ground level's tabulated quadrupole moment Q of −543 mb (Stone, IAEA, INDC(NDS)-0833, 2021).", "The isomer shift is against InSb, from the density at the nucleus by a straight line that is fitted to the measured shifts of 16 sites. In our tests that line put InSb itself at +0.47 mm/s, and not at zero. How well it ranks similar crystals hasn't been tested.", "Spin–orbit coupling is left out, which can move the gradients at and beside Sb. In our tests it moved some heavy elements' by next to nothing, and Bi's in Bi₂Se₃ by over half.", "The remaining notes are on the crystal's structure and ground state.", "The gap of a halide in r²SCAN+rVV10 is typically 25 to 35% too narrow, by our tests.", "With spin–orbit coupling a gap in r²SCAN+rVV10 is usually too narrow, so it needn't be nearer the real one than the gap without."], "values": {"sites": {"Sb": {"isomer_shift_mm_per_s": -6.28, "quadrupole_coupling_mm_per_s": 16.52, "Vzz_1e21_V_per_m2": -37.7, "asymmetry": 0, "Vzz_axis": "along c"}}}, "structure": {"cell": {"a": 5.598, "c": 4.537}, "sites": [["Li", "1a", 0, 0, 0], ["Ge", "1b", "1/3", "2/3", 0.4847], ["Sb", "1c", "2/3", "1/3", 0.0482], ["F", "3d", 0.1313, 0.3593, 0.233], ["F", "3d", 0.3536, 0.2086, 0.7788]], "relaxed_in": "r²SCAN+rVV10", "starting_structure": "a calculated one from the Alexandria database"}, "ground_state": {"method": "r²SCAN+rVV10", "program": "dft", "energy_above_hull_meV_per_atom": 61, "magnetic_order": "none"}, "notes_on_the_results": {"notes": ["By Löwdin's projections, Sb's valence shell holds 1.75 s and 1.51 p electrons, of which the p orbital along the axis of Vzz holds 0.67 electrons, and the two across it 0.42 each on average. These counts move charge from anions to cations, so they compare only between sites with like neighbours, and to about 0.03 electron. In our tests such counts followed large changes of a gradient, but not always those of about 10%. In a few test crystals an s electron was worth about −19 mm/s of shift, and a p electron +1."]}, "run_times": {"this_property": ["r²SCAN+rVV10 single point with electric field gradients (9 atoms, 324 k-points): 24 s on 4 vCPUs (Intel Xeon).", "r²SCAN+rVV10 single point (9 atoms, 324 k-points): 29 s on 4 vCPUs (Intel Xeon).", "Together these used 3.5 vCPU-minutes."]}}